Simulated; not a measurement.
{"formula": "Na3InCr2Se6", "space_group": "C2/m", "property": "relaxed structure and formation energy", "method": {"name": "r²SCAN", "program": "dft", "known_error": "On compounds other than oxides and halides in our tests, it missed measured formation enthalpies by 0.06 eV per atom and volumes by 1.6% on average. Its competing phases and elements may have used any of our builds. Put on one zero, their energies agreed within 0.13 meV per atom in nine of ten, but about one magnetic run in fifty ended in another state."}, "notes": ["A learned potential took the relaxation's first steps, and DFT finished it. No distortion of lower symmetry was looked for, except any that an order of spins or orbitals brings, so the crystal may be unstable against one.", "The hull is built from a list of measured and predicted phases of these elements, in the same method. Most of those were relaxed by a learned potential and then loosely by DFT, which in a few left the potential's cell as it was.", "In our tests the cohesive energies of 22 transition metals missed by 0.4 eV per atom on average, and a compound carries its elements' errors in proportion.", "A label such as Na1 counts that element's sites, in the structure's order.", "Our list of phases has no other structure of this formula, so none was compared.", "r²SCAN can choose the wrong magnetic order, or give one to a crystal that really has none."], "caution": "Some of these results are doubtful; see the notes after them.", "structure": {"cell": {"a": 6.655, "b": 11.53, "c": 7.195, "beta": 108.09}, "sites": [["Na", "2a", 0, 0, 0], ["Na", "4g", 0, 0.3378, 0], ["In", "2d", 0, 0.5, 0.5], ["Cr", "4h", 0, 0.1671, 0.5], ["Se", "4i", 0.2178, 0, 0.7087], ["Se", "8j", 0.2458, 0.324, 0.7084]], "relaxed_in": "r²SCAN", "before_relaxation": {"source": "a calculated one from the Alexandria database", "space_group": "C2/m", "cell": {"a": 6.703, "b": 11.611, "c": 7.266, "beta": 108.06}, "sites": [["Na", "2a", 0, 0, 0], ["Na", "4g", 0, 0.3385, 0], ["In", "2d", 0, 0.5, 0.5], ["Cr", "4h", 0, 0.1672, 0.5], ["Se", "4i", 0.2141, 0, 0.7062], ["Se", "8j", 0.2466, 0.3225, 0.7056]]}}, "values": {"formation_energy_eV_per_atom": -1.061, "energy_above_hull_meV_per_atom": 13, "cohesive_energy_eV_per_atom": 3.38, "band_gap_eV": 1.43, "gap_is_direct": false, "least_direct_gap_eV": 1.6, "density_g_per_cm3": 4.82, "volume_Å3_per_atom": 21.87, "magnetic_order": "ferromagnetic", "kind_of_order_is_decided_in_this_method": false, "net_moment_μB_per_formula_unit": 6.0, "dimensions_of_bonding": 3, "is_polar": false, "nearest_neighbours_Å": {"Cr–Se": 2.58, "In–Se": 2.74, "Na–Se": 2.9}, "neighbours": {"Na1": "6 Se (2 at 2.90 and 4 at 3.03 Å) [NaSe₆ octahedron, angles 78 to 102°]", "Na2": "6 Se (2 at 2.92, 2 at 3.00 and 2 at 3.04 Å) [NaSe₆ octahedron, angles 78 to 103°]", "In": "6 Se at 2.74 Å [InSe₆ octahedron, angles 85 to 95°]", "Cr": "6 Se (2 at 2.58 and 4 at 2.59 Å) [CrSe₆ octahedron, angles 84 to 93°]", "Se1": "2 Cr at 2.59 Å, 1 In at 2.74 Å and 3 Na (1 at 2.90 and 2 at 3.00 Å)", "Se2": "2 Cr at 2.58 and 2.59 Å, 1 In at 2.74 Å and 3 Na (1 at 2.92, 1 at 3.03 and 1 at 3.04 Å)"}, "shortest_distances_of_other_pairs_Å": {"Na–Na": 3.74, "Cr–Cr": 3.84, "In–Cr": 3.84}, "lowest_mixture_of_other_formulas": [{"formula": "NaCrSe2", "space_group": "R-3m", "share_of_atoms": 0.667, "formation_energy_eV_per_atom": -1.105, "structure_is_from": "the Materials Project"}, {"formula": "NaInSe2", "space_group": "R-3m", "share_of_atoms": 0.333, "formation_energy_eV_per_atom": -1.011, "structure_is_from": "the Materials Project"}], "energy_above_that_mixture_meV_per_atom": 13}, "notes_on_the_results": {"notes": ["Through its 6 Se, each Na shares edges with 6 Na, 2 In and 4 Cr, and corners with 2 In and 4 Cr. Through its 6 Se, In shares edges with 6 Na and 6 Cr, and corners with 6 Na. Through its 6 Se, Cr shares edges with 6 Na, 3 In and 3 Cr, and corners with 6 Na.", "The formation energy is relative to bcc Na, tetragonal In, antiferromagnetic bcc Cr and trigonal Se.", "The magnetic order is undecided, since the lowest states are too close to rank with confidence.", "The gap depends on the order: in r²SCAN and on the same k-points, another state, with opposed spins and no net moment, has a gap that is 0.16 eV wider.", "The band gap is indirect, from Γ to a point near k = (0.25, 1, 0.33). Both edges of the gap belong to the majority spin. The least direct gap within one spin lies at Γ. Here k is in the reciprocal axes of the conventional cell.", "Without a U, the gap in r²SCAN of a compound with moments on an open d shell can be several times too narrow."]}, "run_times": {"relaxation_and_ground_state": ["The learned potential PET-OMat, first guess at the structure, which DFT may not use (12 atoms): 11 s on 4 vCPUs (AMD EPYC).", "r²SCAN single point, 9 runs: from 7 s (12 atoms, 36 k-points, light settings) to 29 s (24 atoms, 18 k-points, spin-polarised, light settings) on 4 vCPUs (Intel Xeon), summing to 2.6 min.", "r²SCAN single point, 11 runs (spin-polarised): from 7 s (24 atoms, 20 k-points, light settings) to 32 s (48 atoms, 16 k-points, light settings) on 16 vCPUs, summing to 2.5 min.", "r²SCAN relaxation (12 atoms, 32 k-points, spin-polarised, 5 steps): 8 s on 16 vCPUs (Intel Xeon).", "r²SCAN single point with band energies, 3 runs (12 atoms, 160 k-points, spin-polarised): from 16 s (bands at 15 k-points) to 27 s (bands at 93 k-points) on 16 vCPUs, summing to 64 s.", "Together these used 70 vCPU-minutes."]}}